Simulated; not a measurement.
{"material": "P-62m Pd₂Si(11-21) on Fd-3m SrPd₂(111)", "family": "joints between two conductors", "design": {"substrate": "SrPd2", "film": "Pd2Si", "fit": 1}, "method": "One abrupt interface between two stoichiometric slabs in vacuum, at 0 K, with the film strained to the substrate. Indices are on the axes of each space group's standard setting. Each crystal was relaxed beforehand in r²SCAN+rVV10 in VASP. The learned potential PET-MAD ranked its faces and endings, and with D3 chose the arrangement, and but for magnetic metals and some other magnets set the film's thinning and inner displacements and each slab's far face, which DFT holds as they are. r²SCAN+rVV10 in our DFT code (PAW, 480 eV, dipole correction) relaxed up to 6 Å on each side of the interface, and the same atoms of each slab alone, for up to three pairs of endings. The values are those of the pair with the highest work of separation less the cost of its two cuts, which is the potential's less what the bare slabs gain in DFT.", "check_against_measurements": {"summary": "The works were compared with published values for 30 pairs. The 6 pairs of solid elements, whose values rest on estimated surface energies, were 0.27 J/m² off (root mean square), but the 24 of a metal on a carbide, nitride or boride, mostly measured as liquid drops and then raised by 28% (the median by which the solid metals' calculated surface energies exceed their liquids' measured surface tensions), were 1.3 J/m² too high on average, and their differences hardly beat predicting none (1.15 against 1.26 J/m²). The work functions of 41 faces, nearly all of elements, were 0.31 eV off, and 0.11 eV too low on average. Works between other compounds, and the distance, are unchecked. About a fifth of the library was added after this comparison: most of its magnets, ordered alloys and semimetals, every crystal of over 24 atoms, and those with Pr, Nd or a noble gas.", "properties": {"work of separation": {"bar": "missed, with an error in a change of 1.18 J/m², against a bar of 0.45 and 1.44 for predicting no change", "least_change_taken_as_resolved": "1.45 J/m²"}, "contact potential": {"bar": "missed, with an error in a change of 0.41 eV, against a bar of 0.30 and 0.82 for predicting no change", "least_change_taken_as_resolved": "0.45 eV"}}}, "warnings": ["Nothing tests how far the two crystals would react in time, or whether this interface could be grown. Other faces, endings or oxygen contents can give very different values."], "substrate": {"formula": "SrPd2", "space_group": "Fd-3m", "lattice_lengths_A": [7.834, 7.834, 7.834], "face": "(111)", "cells_in_the_ending": 1, "outer_planes_before_relaxing": "Pd, Sr at 0.6 Å, Pd₃ at 2.3 Å", "on_the_relaxed_bare_face": "each element's outermost atom lies at a depth of 0.0 Å for Pd and 0.2 Å for Sr", "bare_work_function_eV": 2.89}, "film": {"formula": "Pd2Si", "space_group": "P-62m", "lattice_lengths_A": [6.466, 6.466, 3.492], "face": "(11-21)", "cells_in_the_ending": 1, "outer_planes_before_relaxing": "Pd₂Si₂, Pd₃ at 0.6 Å, PdSi at 1.2 Å, Pd₂Si₂ at 2.5 Å", "on_the_relaxed_bare_face": "each element's outermost atom lies at a depth of 0.0 Å for Pd and 0.0 Å for Si", "note": "The lattice lengths are the unstrained crystal's, and the bare levels the strained film's.", "bare_work_function_eV": 5.09}, "fit": "2 cells of Pd₂Si(11-21) on 4 of SrPd₂(111), with [11-2-6] along [1-21], in 106.3 Å² and 162 atoms; the film is strained by +0.8% and −1.1% in the plane and +0.5% along its normal", "values": {"work_of_separation_J_per_m2": 2.41, "shortest_distance_across_A": 2.29, "contact_potential_eV": 2.19}, "standard_errors": {}, "definitions": {"work_of_separation_J_per_m2": "The energy to part the interface into two relaxed slabs, with the film still strained.", "shortest_distance_across_A": "The shortest distance between an atom of the substrate and one of the film.", "contact_potential_eV": "The film's work function less the substrate's, on the bare faces that join."}, "search": ["the learned potential PET-MAD, with D3's dispersion, relaxed 32 placings of 2 pairs of endings, and has a work of separation of 2.48 J/m² for this one", "SrPd₂ ends, before relaxing and in one cell of its face, in Pd, Sr at 0.6 Å, Pd₃ at 2.3 Å", "Pd₂Si ends, before relaxing and in one cell of its face, in Pd₂Si₂, Pd₃ at 0.6 Å, PdSi at 1.2 Å, Pd₂Si₂ at 2.5 Å"], "other_endings": ["in the same DFT with SrPd₂ ending in Sr, Pd₃ at 1.7 Å, which ranks 0.35 J/m² behind: contact potential +3.01 eV and work of separation 2.06 J/m², with a bare work function of 2.08 eV for SrPd₂ and Si–Pd nearest across (its joined cell's furthest atom, of Si, moved 2.60 Å; less sure, for a rearranged joined cell and the start of a reaction or of mixing)"], "bonding": "shortest distance across 2.29 Å (Si–Pd, the film's atom first); contacts within 1.17 times their covalent radii and 0.7 Å of both atoms' shortest: Si–Pd 4.7 per nm² at 2.29–2.53 Å, Pd–Pd 7.5 per nm² at 2.82–2.99 Å, Pd–Sr 9.4 per nm² at 2.97–3.57 Å, Si–Sr 0.9 per nm² at 3.14 Å", "structure": {"cell_A": [[0.0, 9.594, 0.0], [-11.078, 0.0, 0.0], [0.0, 0.0, 38.4]], "symbols": "Sr Pd Pd Pd Sr Pd Sr Pd Pd Pd Sr Pd Sr Pd Pd Pd Sr Pd Sr Pd Pd Pd Sr Pd Sr Pd Pd Pd Sr Pd Sr Pd Pd Pd Sr Pd Sr Pd Pd Pd Sr Pd Sr Pd Pd Pd Sr Pd Sr Pd Pd Pd Sr Pd Sr Pd Pd Pd Sr Pd Sr Pd Pd Pd Sr Pd Sr Pd Pd Pd Sr Pd Si Pd Pd Pd Pd Pd Pd Si Si Si Pd Pd Pd Pd Pd Pd Si Si Si Pd Pd Pd Pd Pd Pd Si Si Si Pd Pd Pd Pd Pd Pd Si Si Si Pd Pd Pd Pd Pd Pd Si Si Si Pd Pd Pd Pd Pd Pd Si Si Si Pd Pd Pd Pd Pd Pd Si Si Si Pd Pd Pd Pd Pd Pd Si Si Si Pd Pd Pd Pd Pd Pd Si Si Si Pd Pd Pd Pd Pd Pd Si Si", "substrate_atoms": 72, "positions_from_the_learned_potential_A": [[-5.54, 3.2, 6.68], [-1.37, 0.8, 8.29], [-4.17, 0.79, 8.3], [-2.77, 3.21, 8.29], [-5.54, 3.2, 10.02], [-2.77, 1.6, 10.54], [-5.54, 9.59, 11.11], [-4.15, 2.4, 12.79], [-6.92, 2.4, 12.79], [-2.77, -0.0, 12.79], [-5.54, 9.58, 14.54], [-5.54, 3.17, 15.01], [-2.79, 1.59, 15.64], [-6.91, 3.99, 17.21], [-4.16, 3.99, 17.22], [-5.55, 1.61, 17.31], [-2.62, 1.67, 19.05], [-0.02, 9.34, 19.58], [-8.31, 8.0, 6.68], [-4.14, 5.59, 8.29], [-6.94, 5.59, 8.3], [-5.54, 8.01, 8.29], [-8.31, 8.0, 10.02], [-5.54, 6.4, 10.54], [-8.31, 4.8, 11.11], [-6.92, 7.2, 12.79], [-9.69, 7.2, 12.79], [-5.54, 4.8, 12.79], [-8.31, 4.82, 14.49], [-8.29, 8.01, 15.04], [-5.54, 6.39, 15.68], [-9.71, 8.76, 17.28], [-6.94, 8.83, 17.33], [-8.28, 6.42, 17.25], [-5.54, 6.5, 19.16], [-2.79, 4.87, 19.36], [-11.08, 3.2, 6.68], [-6.91, 0.8, 8.29], [-9.7, 0.79, 8.3], [-8.31, 3.21, 8.29], [-0.0, 3.2, 10.02], [-8.31, 1.6, 10.54], [-0.0, 9.59, 11.11], [-9.69, 2.4, 12.79], [-1.38, 2.4, 12.79], [-8.31, -0.0, 12.79], [-0.01, 9.59, 14.51], [-11.08, 3.19, 15.01], [-8.3, 1.58, 15.6], [-1.38, 4.01, 17.2], [-9.69, 4.02, 17.2], [-0.05, 1.56, 17.23], [-8.62, 1.68, 18.92], [-5.51, 0.07, 19.59], [-2.77, 8.0, 6.68], [-9.68, 5.59, 8.29], [-1.4, 5.59, 8.3], [-0.0, 8.01, 8.29], [-2.77, 8.0, 10.02], [-11.08, 6.4, 10.54], [-2.77, 4.8, 11.11], [-1.38, 7.2, 12.79], [-4.15, 7.2, 12.79], [0.0, 4.8, 12.79], [-2.78, 4.81, 14.49], [-2.78, 8.02, 15.03], [-0.01, 6.41, 15.64], [-4.16, 8.83, 17.31], [-1.4, 8.76, 17.3], [-2.78, 6.43, 17.23], [-10.96, 6.29, 19.07], [-8.21, 4.79, 19.4], [-11.03, 7.52, 31.69], [-11.04, 5.17, 31.72], [-11.04, 2.42, 31.21], [-6.93, 4.62, 31.28], [-4.06, 4.62, 31.28], [-3.35, 1.88, 30.71], [-7.65, 1.88, 30.71], [-1.82, 4.04, 30.76], [-9.17, 4.03, 30.77], [-11.04, 0.73, 29.52], [-11.03, 7.89, 29.29], [-11.04, 5.08, 28.93], [-1.42, 2.62, 28.84], [-9.57, 2.62, 28.84], [-3.27, 4.7, 28.54], [-7.72, 4.7, 28.54], [-1.8, 6.82, 28.22], [-9.19, 6.82, 28.22], [-11.04, 3.31, 27.05], [-11.03, 0.84, 27.03], [-11.03, 7.65, 26.56], [-1.42, 5.19, 26.5], [-9.58, 5.19, 26.5], [-8.88, 2.43, 26.06], [-2.11, 2.42, 26.11], [-7.33, 4.58, 25.94], [-3.65, 4.57, 25.94], [-11.06, 6.01, 24.71], [-11.07, 3.53, 24.57], [-10.96, 0.76, 24.22], [-6.91, 3.09, 24.14], [-4.04, 2.99, 24.19], [-8.84, 5.11, 23.88], [-2.22, 5.22, 23.86], [-1.78, 2.24, 23.56], [-9.2, 2.46, 23.44], [-5.39, 3.69, 22.2], [-10.92, 5.97, 22.23], [-0.1, 3.15, 21.74], [-1.52, 0.58, 21.8], [-9.57, 0.73, 21.74], [-3.08, 3.01, 21.66], [-7.57, 2.71, 21.5], [-1.78, 4.93, 21.4], [-9.18, 4.52, 21.45], [-5.49, 2.73, 31.69], [-5.5, 0.38, 31.72], [-5.5, 7.22, 31.21], [-1.39, 9.42, 31.28], [-9.6, 9.42, 31.28], [-8.89, 6.67, 30.71], [-2.11, 6.68, 30.71], [-7.36, 8.83, 30.76], [-3.63, 8.83, 30.77], [-5.5, 5.53, 29.52], [-5.5, 3.09, 29.29], [-5.5, 0.28, 28.93], [-6.96, 7.42, 28.84], [-4.03, 7.42, 28.84], [-8.81, 9.49, 28.54], [-2.18, 9.49, 28.54], [-7.34, 2.03, 28.22], [-3.65, 2.02, 28.22], [-5.5, 8.11, 27.05], [-5.49, 5.63, 27.03], [-5.49, 2.85, 26.56], [-6.96, 0.39, 26.5], [-4.04, 0.39, 26.5], [-3.28, 7.26, 26.06], [-7.71, 7.24, 26.09], [-1.78, 9.38, 25.87], [-9.19, 9.38, 25.88], [-5.52, 1.15, 24.67], [-5.53, 8.27, 24.64], [-5.41, 5.49, 24.23], [-1.34, 7.92, 23.98], [-9.59, 7.88, 24.03], [-3.34, 0.25, 23.83], [-7.69, 0.38, 23.79], [-7.36, 7.11, 23.53], [-3.64, 7.3, 23.43], [-10.95, 8.4, 21.82], [-5.34, 1.23, 22.18], [-5.69, 7.98, 21.88], [-6.96, 5.43, 21.83], [-4.09, 5.62, 21.76], [-8.61, 7.68, 21.37], [-2.07, 7.47, 21.23], [-7.29, 0.11, 21.27], [-3.7, 9.24, 21.28]], "relaxed_positions_A": [[-5.54, 3.2, 6.68], [-1.37, 0.8, 8.29], [-4.17, 0.79, 8.3], [-2.77, 3.21, 8.29], [-5.54, 3.2, 10.02], [-2.77, 1.6, 10.54], [-5.54, 9.59, 11.11], [-4.15, 2.4, 12.79], [-6.92, 2.4, 12.79], [-2.77, 0.0, 12.79], [-5.53, 9.58, 14.56], [-5.53, 3.18, 15.01], [-2.78, 1.59, 15.66], [-6.91, 3.98, 17.22], [-4.16, 3.99, 17.23], [-5.54, 1.62, 17.32], [-2.62, 1.67, 19.08], [-0.02, 9.37, 19.59], [-8.31, 8.0, 6.68], [-4.14, 5.59, 8.29], [-6.94, 5.59, 8.3], [-5.54, 8.01, 8.29], [-8.31, 8.0, 10.02], [-5.54, 6.4, 10.54], [-8.31, 4.8, 11.11], [-6.92, 7.2, 12.79], [-9.69, 7.2, 12.79], [-5.54, 4.8, 12.79], [-8.3, 4.81, 14.51], [-8.3, 8.01, 15.03], [-5.54, 6.4, 15.71], [-9.7, 8.77, 17.3], [-6.95, 8.83, 17.35], [-8.28, 6.42, 17.27], [-5.56, 6.44, 19.2], [-2.76, 4.87, 19.38], [-11.08, 3.2, 6.68], [-6.91, 0.8, 8.29], [-9.7, 0.79, 8.3], [-8.31, 3.21, 8.29], [-0.0, 3.2, 10.02], [-8.31, 1.6, 10.54], [-0.0, 9.59, 11.11], [-9.69, 2.4, 12.79], [-1.38, 2.4, 12.79], [-8.31, 0.0, 12.79], [-0.01, 9.59, 14.53], [-11.08, 3.18, 15.0], [-8.3, 1.59, 15.61], [-1.37, 4.01, 17.22], [-9.7, 4.01, 17.21], [-0.04, 1.58, 17.25], [-8.59, 1.68, 18.94], [-5.5, 0.03, 19.6], [-2.77, 8.0, 6.68], [-9.68, 5.59, 8.29], [-1.4, 5.59, 8.3], [-0.0, 8.01, 8.29], [-2.77, 8.0, 10.02], [-11.08, 6.4, 10.54], [-2.77, 4.8, 11.11], [-1.38, 7.2, 12.79], [-4.15, 7.2, 12.79], [0.0, 4.8, 12.79], [-2.78, 4.8, 14.51], [-2.78, 8.01, 15.03], [-0.0, 6.41, 15.66], [-4.15, 8.81, 17.34], [-1.41, 8.77, 17.32], [-2.78, 6.43, 17.24], [-10.95, 6.32, 19.13], [-8.25, 4.77, 19.41], [-11.03, 7.51, 31.72], [-11.03, 5.16, 31.75], [-11.04, 2.41, 31.25], [-6.93, 4.6, 31.32], [-4.06, 4.6, 31.31], [-3.34, 1.86, 30.75], [-7.64, 1.86, 30.75], [-1.82, 4.02, 30.8], [-9.17, 4.02, 30.8], [-11.03, 0.71, 29.55], [-11.03, 7.87, 29.33], [-11.04, 5.06, 28.96], [-1.42, 2.61, 28.87], [-9.57, 2.61, 28.87], [-3.27, 4.68, 28.57], [-7.72, 4.68, 28.58], [-1.8, 6.81, 28.26], [-9.19, 6.8, 28.25], [-11.04, 3.29, 27.08], [-11.03, 0.82, 27.06], [-11.03, 7.63, 26.6], [-1.42, 5.17, 26.54], [-9.58, 5.17, 26.54], [-8.88, 2.42, 26.08], [-2.11, 2.41, 26.13], [-7.33, 4.56, 25.98], [-3.65, 4.57, 25.97], [-11.06, 6.0, 24.75], [-11.07, 3.53, 24.6], [-10.94, 0.74, 24.19], [-6.91, 3.08, 24.16], [-4.03, 3.0, 24.21], [-8.83, 5.11, 23.92], [-2.23, 5.24, 23.91], [-1.77, 2.23, 23.6], [-9.2, 2.45, 23.45], [-5.39, 3.7, 22.23], [-10.93, 5.98, 22.29], [-0.09, 3.13, 21.79], [-1.54, 0.6, 21.81], [-9.55, 0.76, 21.74], [-3.08, 3.02, 21.68], [-7.56, 2.76, 21.51], [-1.77, 4.93, 21.44], [-9.2, 4.53, 21.5], [-5.49, 2.71, 31.72], [-5.49, 0.36, 31.75], [-5.5, 7.2, 31.25], [-1.39, 9.4, 31.32], [-9.6, 9.4, 31.31], [-8.88, 6.66, 30.75], [-2.1, 6.66, 30.75], [-7.36, 8.82, 30.8], [-3.63, 8.81, 30.8], [-5.5, 5.51, 29.55], [-5.49, 3.08, 29.33], [-5.5, 0.26, 28.96], [-6.96, 7.4, 28.87], [-4.03, 7.4, 28.87], [-8.81, 9.48, 28.57], [-2.18, 9.47, 28.58], [-7.34, 2.01, 28.26], [-3.65, 2.0, 28.25], [-5.5, 8.09, 27.08], [-5.49, 5.62, 27.06], [-5.49, 2.83, 26.6], [-6.95, 0.38, 26.54], [-4.04, 0.37, 26.54], [-3.29, 7.24, 26.08], [-7.7, 7.23, 26.12], [-1.78, 9.37, 25.9], [-9.19, 9.38, 25.91], [-5.52, 1.14, 24.71], [-5.53, 8.28, 24.67], [-5.4, 5.49, 24.24], [-1.35, 7.91, 24.01], [-9.59, 7.86, 24.07], [-3.33, 0.25, 23.87], [-7.71, 0.39, 23.83], [-7.35, 7.1, 23.57], [-3.66, 7.28, 23.47], [-10.94, 8.44, 21.9], [-5.36, 1.23, 22.24], [-5.69, 7.96, 21.92], [-6.98, 5.45, 21.86], [-4.07, 5.63, 21.78], [-8.61, 7.7, 21.44], [-2.06, 7.49, 21.27], [-7.27, 0.1, 21.31], [-3.72, 9.23, 21.34]], "largest_force_eV_per_A": 0.017}, "run_times": ["structure search with the learned potential PET-MAD and D3 (162 atoms): 322 s on 16 vCPUs (Intel Xeon).", "r²SCAN+rVV10 relaxation of a slab in our DFT code, 3 runs (72 to 162 atoms): 179 to 2,316 s each on 16 vCPUs (AMD EPYC, Intel Xeon).", "r²SCAN+rVV10 single point of a slab in our DFT code (162 atoms): 1,132 s on 60 vCPUs (AMD EPYC).", "r²SCAN+rVV10 single point of a slab in our DFT code, 2 runs (72 atoms): 365 to 622 s each on 16 vCPUs (AMD EPYC, Intel Xeon).", "r²SCAN+rVV10 relaxation of a slab in our DFT code, 2 runs (90 to 162 atoms): 158 to 1,421 s each on 16 vCPUs (Intel Xeon).", "r²SCAN+rVV10 single point of a slab in our DFT code (90 atoms): 157 s on 16 vCPUs (Intel Xeon).", "r²SCAN+rVV10 single point of a slab in our DFT code (162 atoms): 591 s on 60 vCPUs (Intel Xeon)."]}